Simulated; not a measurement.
{"formula": "Ca2Ni3RhAs4", "space_group": "P-4m2", "property": "electric field gradients and quadrupole couplings", "method": {"name": "r²SCAN", "program": "our DFT code", "known_error": "In our tests on 74 crystals, none a known magnet or with a U, 83 quadrupole couplings lay typically 10% from the measured ones, but small ones can be far off, and in four salts with nearly degenerate d orbitals Fe's Mössbauer splittings were mostly 1.6 to 3 times too large."}, "notes": ["The gradients are for atoms at rest. Vzz is the tensor's principal value of largest size. A coupling is the size of eQVzz/h, for the isotope's tabulated quadrupole moment Q (Stone, IAEA, INDC(NDS)-0833, 2021). A site's number counts its element's sites in the structure's order.", "The gradients are those of the magnetic state, whose order, uneven filling of the orbitals or slight distortion can give a site a gradient or an asymmetry that the structure's symmetry forbids. Where it makes a site's atoms differ, the largest is given. An NQR line leaves out the hyperfine field of that order, which would split it.", "The remaining notes are on the crystal's structure and ground state.", "r²SCAN can give a metal moments that are too large, or that the real one lacks, and can choose the wrong order."], "caution": "Some of these results are doubtful; see the notes after them.", "values": {"sites": {"Ca": {"Vzz_1e21_V_per_m2": -0.27, "asymmetry": 0.59, "isotope": "43Ca", "quadrupole_coupling_size_MHz": 0.264, "highest_NQR_line_MHz": 0.054}, "Ni1": {"Vzz_1e21_V_per_m2": -4.54, "asymmetry": 0.0, "isotope": "61Ni", "quadrupole_coupling_size_MHz": 17.8, "highest_NQR_line_MHz": 8.89}, "Ni2": {"Vzz_1e21_V_per_m2": -1.18, "asymmetry": 0.7, "isotope": "61Ni", "quadrupole_coupling_size_MHz": 4.62, "highest_NQR_line_MHz": 2.49}, "Rh": {"Vzz_1e21_V_per_m2": -3.57, "asymmetry": 0.0}, "As1": {"Vzz_1e21_V_per_m2": -12.1, "asymmetry": 0.0, "Vzz_axis": "along c", "isotope": "75As", "quadrupole_coupling_size_MHz": 90.7, "highest_NQR_line_MHz": 45.3}, "As2": {"Vzz_1e21_V_per_m2": -12.3, "asymmetry": 0.0, "Vzz_axis": "along c", "isotope": "75As", "quadrupole_coupling_size_MHz": 92.5, "highest_NQR_line_MHz": 46.3}, "As3": {"Vzz_1e21_V_per_m2": -2.14, "asymmetry": 0.36, "Vzz_axis": "along c (towards a neighbouring Ni)", "isotope": "75As", "quadrupole_coupling_size_MHz": 16.1, "highest_NQR_line_MHz": 8.2}}}, "structure": {"cell": {"a": 4.134, "c": 9.694}, "sites": [["Ca", "2g", 0, 0.5, 0.2545], ["Ni", "1a", 0, 0, 0], ["Ni", "2g", 0, 0.5, 0.619], ["Rh", "1b", 0.5, 0.5, 0], ["As", "1c", 0.5, 0.5, 0.5], ["As", "1d", 0, 0, 0.5], ["As", "2g", 0, 0.5, 0.8594]], "relaxed_in": "r²SCAN", "starting_structure": "a calculated one from the Alexandria database"}, "ground_state": {"method": "r²SCAN", "program": "our DFT code", "energy_above_hull_meV_per_atom": 25, "magnetic_order": "antiferromagnetic", "kind_of_order_is_decided_in_this_method": false}, "notes_on_the_results": {"notes": ["By Löwdin's projections, As1's p orbital along the axis of Vzz holds 1.39 electrons, and the two across it 1.15 each on average; As2's p orbital along the axis of Vzz holds 1.39 electrons, and the two across it 1.15 each on average; As3's p orbital along the axis of Vzz holds 1.28 electrons, and the two across it 1.29 each on average. These counts move charge from anions to cations, so they compare only between sites with like neighbours, and to about 0.03 electron. In our tests such counts followed large changes of a gradient, but not always those of about 10%.", "The gradient at Ni1 and Ni2 is less sure than the known error says. In our repeats of gradients over 0.3 × 10²¹ V/m² that passed our other checks, our DFT code's and VASP's sizes differed by over a quarter at 17 of 48 sites of Ni and 12 of 44 of Ir, against 4% of all others.", "At Ca, Ni1, Ni2 and Rh, a coarser mesh of k-points may change the gradient by up to a quarter, or by 0.04 × 10²¹ V/m² where it is small.", "The remaining notes are on the crystal's structure and ground state.", "The magnetic order is undecided, since the lowest states are too close to rank with confidence."]}, "run_times": {"this_property": ["Our DFT code, r²SCAN single point with electric field gradients, 2 runs (20 atoms, spin-polarised): 61 s (288 k-points) and 1.8 min (576 k-points) on 16 vCPUs (AMD EPYC).", "Our DFT code, r²SCAN single point (20 atoms, 288 k-points, spin-polarised): 73 s on 16 vCPUs (AMD EPYC).", "Together these used 64 vCPU-minutes."]}}